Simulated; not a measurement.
{"formula": "Cs8Ta6O19", "space_group": "I4/m", "property": "relaxed structure and formation energy", "method": {"name": "r²SCAN", "program": "dft", "known_error": "On oxides and halides in our tests, it missed measured formation enthalpies by 0.07 eV per atom and volumes by 1% on average. Its competing phases and elements may have used any of our builds. Put on one zero, their energies agreed within 0.13 meV per atom in nine of ten, but about one magnetic run in fifty ended in another state."}, "notes": ["The values with spin–orbit coupling rest on a further run, with no atom moved. All the others leave it out.", "The hull is built from a list of measured and predicted phases of these elements, in the same method. Most of those were relaxed by a learned potential and then loosely by DFT, which in a few left the potential's cell as it was.", "In our tests the cohesive energies of 22 transition metals missed by 0.4 eV per atom on average, and a compound carries its elements' errors in proportion.", "A label such as Ta1 counts that element's sites, in the structure's order.", "The formation energy is relative to bcc Cs, bcc Ta and O₂ molecules.", "Our list of phases has no other structure of this formula, so none was compared.", "In a wide-gap oxide of Ti, V, Nb, Ta, Mo or W, the gap in r²SCAN is typically 0 to 15% below the measured edge of absorption, by our tests."], "structure": {"cell": {"a": 9.955, "c": 14.011}, "sites": [["Cs", "16i", 0.0819, 0.2842, 0.3511], ["Ta", "4e", 0, 0, 0.167], ["Ta", "8h", 0.108, 0.2125, 0], ["O", "2a", 0, 0, 0], ["O", "4e", 0, 0, 0.2966], ["O", "8h", 0.0826, 0.7377, 0], ["O", "8h", 0.2039, 0.3671, 0], ["O", "16i", 0.0913, 0.1745, 0.1395]], "relaxed_in": "r²SCAN", "before_relaxation": {"source": "a measured one from the Crystallography Open Database", "space_group": "I4/m", "cell": {"a": 9.858, "c": 14.033}, "sites": [["Cs", "16i", 0.0831, 0.2881, 0.349], ["Ta", "4e", 0, 0, 0.1667], ["Ta", "8h", 0.1051, 0.2159, 0], ["O", "2a", 0, 0, 0], ["O", "4e", 0, 0, 0.295], ["O", "8h", 0.0882, 0.7375, 0], ["O", "8h", 0.1974, 0.3729, 0], ["O", "16i", 0.0883, 0.179, 0.1395]]}}, "values": {"formation_energy_eV_per_atom": -2.77, "energy_above_hull_meV_per_atom": 0, "cohesive_energy_eV_per_atom": 6.02, "band_gap_eV": 4.19, "gap_is_direct": true, "least_direct_gap_eV": 4.19, "density_g_per_cm3": 5.87, "volume_Å3_per_atom": 21.04, "magnetic_order": "none", "formation_energy_with_spin_orbit_eV_per_atom": -2.768, "band_gap_with_spin_orbit_eV": 4.19, "least_direct_gap_with_spin_orbit_eV": 4.19, "dimensions_of_bonding": 3, "is_polar": false, "nearest_neighbours_Å": {"Ta–O": 1.81, "Cs–O": 2.92}, "neighbours": {"Cs": "6 O at 2.92 to 3.34 Å [1 more O at 3.90 Å]", "Ta1 and Ta2": "6 O (5 at 1.81 to 2.01 and 1 at 2.34 to 2.37 Å) [TaO₆ octahedron, uneven bonds, angles 77 to 107°]", "O1": "6 Ta (2 at 2.34 and 4 at 2.37 Å)", "O2 and O4": "1 Ta at 1.81 to 1.82 Å and 4 Cs at 2.99 to 3.34 Å", "O3": "2 Ta at 1.96 and 2.01 Å (115° apart) and 2 Cs at 2.92 Å", "O5": "2 Ta at 2.00 Å (113° apart) and 2 Cs at 3.16 and 3.28 Å"}, "shortest_distances_of_other_pairs_Å": {"Ta–Ta": 3.33, "Cs–Ta": 3.73}, "lowest_mixture_of_other_formulas": [{"formula": "CsTaO3", "space_group": "C2/m", "share_of_atoms": 0.758, "formation_energy_eV_per_atom": -2.844, "structure_is_by_analogy": true}, {"formula": "Cs3TaO4", "space_group": "Pnma", "share_of_atoms": 0.242, "formation_energy_eV_per_atom": -2.432, "structure_is_from": "Alexandria"}], "energy_above_that_mixture_meV_per_atom": -27}, "measured": ["Measured at an unlisted temperature: a = 9.858 Å and c = 14.033 Å (Hartl et al., Zeitschrift für anorganische und allgemeine Chemie 627, 2630, 2001; COD 1535092). The relaxed volume is 1.8% larger. In the measured cell, the relaxed fractional coordinates put every atom within 0.09 Å of its measured place.", "Measured: volume 20.67 Å³/atom (diffraction)."], "notes_on_the_results": {"notes": ["DFT reaches this structure both by itself and after a learned potential has taken the relaxation's first steps. No distortion of lower symmetry was looked for, except any that an order of spins or orbitals brings, so the crystal may be unstable against one.", "Through its 6 O, each Ta shares edges with 4 Ta, and a corner with 1 Ta (Ta–O–Ta 180°). That count leaves out Cs.", "The relaxed crystal is itself among the listed phases, one from the Materials Project, and the Materials Project or the COD lists a sample in its space group.", "No moments survive from a start with parallel spins.", "The band gap is direct, at Γ. The valence bands are as high at the zone-boundary point k = (0, 0, 1), to within 0.01 eV. Here k is in the reciprocal axes of the conventional cell."]}, "run_times": {"relaxation_and_ground_state": ["The learned potential PET-MAD, first guess at the structure, which DFT may not use (33 atoms): 15 s on 4 vCPUs (Intel Xeon).", "r²SCAN single point, 2 runs (33 atoms): 11 s (16 k-points, spin-polarised) and 13 s (4×4×4 k-mesh) on 16 vCPUs (AMD EPYC).", "r²SCAN single point, 2 runs (33 atoms): 17 s (2×2×2 k-mesh) and 35 s (16 k-points, spin-polarised) on 4 vCPUs (AMD EPYC).", "r²SCAN relaxation, 2 runs (33 atoms, 5 steps): 10 s (2×2×2 k-mesh) and 13 s (16 k-points) on 16 vCPUs (AMD EPYC).", "r²SCAN single point with band energies, 2 runs (33 atoms, 16 k-points): 15 s (bands at 26 k-points) and 18 s (bands at 39 k-points) on 16 vCPUs (AMD EPYC).", "r²SCAN+SOC single point with band energies (33 atoms, 2×2×2 k-mesh, bands at 7 k-points): 21 s on 16 vCPUs (AMD EPYC).", "Together these used 31 vCPU-minutes."]}}